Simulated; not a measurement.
{"formula": "BaCuMnTe3", "space_group": "Cmcm", "property": "electric field gradients and quadrupole couplings", "method": {"name": "r²SCAN+rVV10", "program": "dft", "known_error": "In our tests on 74 crystals, none a known magnet or with a U, 83 quadrupole couplings lay typically 10% from the measured ones, but small ones can be far off, and in four salts with nearly degenerate d orbitals Fe's Mössbauer splittings were mostly 1.6 to 3 times too large."}, "notes": ["The gradients are for atoms at rest. Vzz is the tensor's principal value of largest size. A coupling is the size of eQVzz/h, for the isotope's tabulated quadrupole moment Q (Stone, IAEA, INDC(NDS)-0833, 2021). A site's number counts its element's sites in the structure's order.", "Spin–orbit coupling is left out, which can move the gradients at and beside Te. In our tests it moved some heavy elements' by next to nothing, and Bi's in Bi₂Se₃ by over half.", "The gradients are those of the magnetic state, whose order, uneven filling of the orbitals or slight distortion can give a site a gradient or an asymmetry that the structure's symmetry forbids. Where it makes a site's atoms differ, the largest is given. An NQR line leaves out the hyperfine field of that order, which would split it.", "The remaining notes are on the crystal's structure and ground state.", "r²SCAN+rVV10 can give a metal moments that are too large, or that the real one lacks, and can choose the wrong order."], "caution": "Some of these results are doubtful; see the notes after them.", "values": {"sites": {"Ba": {"Vzz_1e21_V_per_m2": -1.15, "asymmetry": 0.88, "isotope": "137Ba", "quadrupole_coupling_size_MHz": 6.54, "highest_NQR_line_MHz": 3.67}, "Cu": {"Vzz_1e21_V_per_m2": -0.4, "asymmetry": 0.67, "Vzz_axis": "along c", "isotope": "63Cu", "quadrupole_coupling_size_MHz": 2.11, "highest_NQR_line_MHz": 1.13}, "Mn": {"Vzz_1e21_V_per_m2": 1.42, "asymmetry": 0.32, "isotope": "55Mn", "quadrupole_coupling_size_MHz": 11.3, "highest_NQR_line_MHz": 3.33}, "Te1": {"Vzz_1e21_V_per_m2": 15.4, "asymmetry": 0.49}, "Te2": {"Vzz_1e21_V_per_m2": -9.23, "asymmetry": 0.13}}}, "structure": {"cell": {"a": 4.327, "b": 14.076, "c": 10.937}, "sites": [["Ba", "4c", 0, 0.2447, 0.25], ["Cu", "4c", 0, 0.5424, 0.25], ["Mn", "4a", 0, 0, 0], ["Te", "4c", 0, 0.9415, 0.25], ["Te", "8f", 0, 0.3669, 0.5421]], "relaxed_in": "r²SCAN+rVV10", "starting_structure": "a calculated one from the Alexandria database"}, "ground_state": {"method": "r²SCAN+rVV10", "program": "dft", "energy_above_hull_meV_per_atom": 55, "magnetic_order": "ferromagnetic"}, "notes_on_the_results": {"notes": ["At Cu, a coarser mesh of k-points changes the gradient by 22%.", "By Löwdin's projections, Cu's d orbitals hold 9.79 electrons, and dxy + dx²−y² − (dxz + dyz)/2 − dz² is 0.00, with z along the axis of Vzz. These counts move charge from anions to cations, so they compare only between sites with like neighbours, and to about 0.03 electron. A positive imbalance makes Vzz more positive, but uneven p orbitals, which aren't counted, often outweigh it.", "At Ba, Mn, Te1 and Te2, a coarser mesh of k-points may change the gradient by up to a quarter, or by 0.04 × 10²¹ V/m² where it is small.", "Where the asymmetry is near 1, Vzz's sign and axis say little."]}, "run_times": {"this_property": ["r²SCAN+rVV10 single point with electric field gradients, 2 runs (12 atoms, spin-polarised): 50 s (288 k-points) and 99 s (600 k-points) on 16 vCPUs (AMD EPYC).", "r²SCAN+rVV10 single point (12 atoms, 320 k-points, spin-polarised): 66 s on 16 vCPUs (AMD EPYC).", "Together these used 57 vCPU-minutes."]}}